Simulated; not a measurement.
{"formula": "Mg5AuIn2", "space_group": "Pbam", "property": "relaxed structure and formation energy", "method": {"name": "r²SCAN", "program": "dft", "known_error": "On alloys and other crystals with few anions or none in our tests, it missed measured formation enthalpies by 0.05 eV per atom and volumes by 1.5% on average. Its competing phases and elements may have used any of our builds. Put on one zero, their energies agreed within 0.13 meV per atom in nine of ten, but about one magnetic run in fifty ended in another state."}, "notes": ["A learned potential took the relaxation's first steps, and DFT finished it. No distortion of lower symmetry was looked for, except any that an order of spins or orbitals brings, so the crystal may be unstable against one.", "The values with spin–orbit coupling rest on a further run, with no atom moved. All the others leave it out.", "The hull is built from a list of measured and predicted phases of these elements, in the same method. Most of those were relaxed by a learned potential and then loosely by DFT, which in a few left the potential's cell as it was.", "In our tests the cohesive energies of 22 transition metals missed by 0.4 eV per atom on average, and a compound carries its elements' errors in proportion.", "The states at the Fermi level are averaged over about 0.1 eV.", "A label such as Mg1 counts that element's sites, in the structure's order.", "The formation energy is relative to hcp Mg, fcc Au and tetragonal In.", "Our list of phases has no other structure of this formula, so none was compared."], "structure": {"cell": {"a": 6.101, "b": 11.98, "c": 4.639}, "sites": [["Mg", "2a", 0, 0, 0], ["Mg", "4g", 0.0913, 0.2695, 0], ["Mg", "4h", 0.1679, 0.5982, 0.5], ["Au", "2c", 0, 0.5, 0], ["In", "4h", 0.1497, 0.8539, 0.5]], "relaxed_in": "r²SCAN", "before_relaxation": {"source": "a calculated one from the Alexandria database", "space_group": "Pbam", "cell": {"a": 6.076, "b": 12.326, "c": 4.66}, "sites": [["Mg", "2a", 0, 0, 0], ["Mg", "4g", 0.081, 0.2717, 0], ["Mg", "4h", 0.1705, 0.5979, 0.5], ["Au", "2c", 0, 0.5, 0], ["In", "4h", 0.1529, 0.8529, 0.5]]}}, "values": {"formation_energy_eV_per_atom": -0.246, "energy_above_hull_meV_per_atom": 39, "cohesive_energy_eV_per_atom": 2.34, "band_gap_eV": 0.0, "states_at_fermi_level_per_eV_per_atom": 0.35, "unenhanced_sommerfeld_coefficient_mJ_per_K2_per_mol_of_atoms": 0.82, "density_g_per_cm3": 5.37, "volume_Å3_per_atom": 21.19, "magnetic_order": "none", "formation_energy_with_spin_orbit_eV_per_atom": -0.251, "band_gap_with_spin_orbit_eV": 0.0, "states_at_fermi_level_with_spin_orbit_per_eV_per_atom": 0.35, "dimensions_of_bonding": 3, "is_polar": false, "nearest_neighbours_Å": {"Mg–Au": 2.8, "Mg–In": 2.98}, "neighbours": {"Mg1": "4 In at 3.05 Å, 2 Au at 3.05 Å and 6 Mg (2 at 3.28 and 4 at 3.30 Å)", "Mg2": "1 Au at 2.82 Å, 4 In (2 at 2.98 and 2 at 3.12 Å) and 7 Mg at 3.09 to 3.43 Å", "Mg3": "2 Au at 2.80 Å, 4 In at 2.99 to 3.21 Å and 7 Mg at 3.12 to 3.43 Å", "Au": "8 Mg (4 at 2.80, 2 at 2.82 and 2 at 3.05 Å) [cube]", "In": "10 Mg at 2.98 to 3.21 Å"}, "shortest_distances_of_other_pairs_Å": {"Au–In": 3.61, "In–In": 3.94}, "lowest_mixture_of_other_formulas": [{"formula": "Mg3Au", "space_group": "P6_3cm", "share_of_atoms": 0.5, "formation_energy_eV_per_atom": -0.434, "structure_is_from": "the Materials Project"}, {"formula": "MgIn", "space_group": "P4/mmm", "share_of_atoms": 0.5, "formation_energy_eV_per_atom": -0.136, "structure_is_from": "the Materials Project"}], "energy_above_that_mixture_meV_per_atom": 39}, "notes_on_the_results": {"notes": ["The relaxed crystal is itself among the listed phases, one from Alexandria.", "No lower state came from starting with parallel or opposed spins."]}, "run_times": {"relaxation_and_ground_state": ["The learned potential PET-MAD, first guess at the structure, which DFT may not use (16 atoms): 10 s on 4 vCPUs (Intel Xeon).", "r²SCAN single point, 2 runs (16 atoms): 13 s (36 k-points, spin-polarised) and 19 s (96 k-points, light settings) on 4 vCPUs.", "r²SCAN single point, 8 runs: from 6 s (16 atoms, 96 k-points, spin-polarised, light settings) to 31 s (32 atoms, 48 k-points, spin-polarised, light settings) on 16 vCPUs, summing to 1.9 min.", "r²SCAN relaxation (16 atoms, 126 k-points, 4 steps): 11 s on 16 vCPUs (AMD EPYC).", "r²SCAN single point with band energies (16 atoms, 140 k-points, bands at 147 k-points): 12 s on 16 vCPUs (AMD EPYC).", "r²SCAN single point with density of states (16 atoms, 64 k-points, 512-point k-mesh for the density of states): 10 s on 16 vCPUs (AMD EPYC).", "r²SCAN+SOC single point with density of states (16 atoms, 64 k-points, 512-point k-mesh for the density of states): 26 s on 16 vCPUs (AMD EPYC).", "Together these used 49 vCPU-minutes."]}}